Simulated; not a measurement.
{"formula": "HfGeO4", "space_group": "I4_1/a", "property": "point defect", "of": {"defect": "Al on Ge's site"}, "method": {"name": "r²SCAN supercell at one k-point, searched from several starting structures in PBEsol, relaxed in VASP, given its energies by single points in our DFT code, corrected for its size, and set against HSE06's band edges, with VASP's changes of energy in a larger supercell of 192 atoms", "program": "VASP 6.6.1 for the supercells' structures, with our DFT code for their energies, our DFT code for the band edges and the permittivity, and pydefect 0.10.1 for the correction", "known_error": "Twenty-four acceptors' levels were 0.26 eV from measured ones on average, and mostly too deep, and localised holes were up to 0.8 eV too deep; formation energies were 0.5 eV off for Schottky and Frenkel pairs, nearly all in halides, and a like calculation of neutral oxygen vacancies was 0.8 eV off; those tests had no larger supercell, with which 21 acceptors' error fell from 0.22 to 0.16 eV. All those tests but the oxygen vacancies' had VASP's energies for the supercells, and not our DFT code's. The cells weren't relaxed again in our DFT code, which would usually change the energies only slightly. A capture's relaxation and emission peak are more sensitive to that."}, "notes": ["Charges from +3 to −1 were calculated, in a supercell of 96 atoms whose images lie 9.7 Å apart. There, at one mean-value k-point, away from Γ, VASP relaxed 24 defect structures with PBEsol, and then, with r²SCAN, the best at each charge that the defect held. A relaxation stops, often at its first step in the second functional, once it is predicted to gain under 4 meV more in the first or 8 meV in the second, and that gain is counted. One that runs out of steps may have up to 50 meV left. The size correction (after Kumagai and Oba) uses a static permittivity of 13.9 to 17.3 by axis.", "This Al has no valence electron left to give once the defect's charge is −1, so at +3 the further holes are on the host's atoms. Only the nearest neighbours are listed, so longer bonds may be left out. HSE06 often makes so wide a gap too narrow, by a few tenths of an eV or, in the widest, by over 2 eV, so levels may lie further from one edge or both than is given, and one just inside the true gap may be missed. The edges' error also passes into the formation energies of charged states, and of those with a shallow or localised carrier.", "The remaining notes are on the crystal's structure and ground state.", "The gap in r²SCAN is typically 20 to 30% too narrow, by our tests."], "caution": "Some of these results are doubtful; see the notes after them.", "values": {"host_band_gap_eV": 6.21, "stable_charges": null, "transition_levels": [{"charges": "+3/+2", "above_valence_band_eV": null, "below_conduction_band_eV": null}, {"charges": "+2/+1", "above_valence_band_eV": null, "below_conduction_band_eV": null}, {"charges": "+1/0", "above_valence_band_eV": null, "below_conduction_band_eV": null}, {"charges": "0/-1", "above_valence_band_eV": 1.15, "below_conduction_band_eV": 5.06, "kind": "hole localised at the defect"}], "formation_energy_with_fermi_level_at_valence_band_top_eV": {"+3": 1.09, "+2": null, "+1": null, "0": 1.87, "-1": 3.02}, "formation_energy_with_fermi_level_in_mid_gap_eV": -0.09, "growth_for_these_energies": {"favours_the_defect": "most", "chemical_potentials_from_elements_at_0_K_eV": {"Al": -6.62, "Ge": -3.36}, "in_equilibrium_with": ["O₂ gas at 1000 K and 1 bar", "solid HfO₂ from the Materials Project", "solid Al₂O₃ from the Materials Project"]}, "unpaired_electrons": {"+3": 0, "0": 1, "-1": 0}, "capture_of_a_carrier": {"charge_before": 0, "captures": "electron", "zero_phonon_line_eV": 5.07, "relaxation_energy_eV": 1.22, "mean_phonon_energy_meV": 55, "huang_rhys_factor": 22.0, "classical_barrier_to_nonradiative_capture_eV": 3.04, "emission_peak_if_radiative_eV": 3.85, "emission_width_at_300_K_eV": 0.69}}, "structure": {"origin_choice": 2, "cell": {"a": 4.854, "c": 10.52}, "sites": [["Hf", "4a", 0, 0.25, 0.125], ["Ge", "4b", 0, 0.25, 0.625], ["O", "16f", 0.1725, 0.0183, 0.2933]], "relaxed_in": "r²SCAN", "starting_structure": "a measured one from the Crystallography Open Database"}, "ground_state": {"method": "r²SCAN", "program": "our DFT code", "energy_above_hull_meV_per_atom": 0, "magnetic_order": "none"}, "notes_on_the_results": {"notes": ["Aligned by the mean electrostatic potential, HSE06's valence-band top lies 0.79 eV below r²SCAN's, and its conduction-band bottom 0.44 eV above r²SCAN's, whose gap is 4.99 eV with the supercell's settings. These values leave out spin–orbit coupling, which hardly changes the ground state's gap. Unless it is said below, a deep level stays put while those edges move, so its depth changes by that edge's shift.", "The formation energies and levels are from single points in our DFT code with r²SCAN, at the same k-point, on the structures that VASP relaxed: the perfect cell's and the defect's at charges of +3, +2, +1, 0 and −1, and also as the trapped hole distorts it. The elements' energies are our DFT code's too, as the chemical potentials are. The structures, the spins, the orbitals that decide which states count, the changes in the larger supercell and the relaxation that follows a capture are VASP's. So are r²SCAN's own gap and band edges above, and the energy by which the perfect crystal traps a carrier, which therefore compares only roughly with the energies here.", "With r²SCAN, VASP also relaxed the states that are stable or nearly so in a larger supercell, of 192 atoms whose images lie 13.7 Å apart, and corrected them likewise. That changed their energies by +0.22 eV at +3, 0.00 eV at 0 with the hole trapped and +0.02 eV at −1. The results include those changes, while the structures, the relaxation that follows a capture and any other state's energy are the first cell's. Counting from the valence-band top, the first cell alone gave (+3/0) unsettled at 0.33 eV; (0/−1) at 1.12 eV.", "The level (+2/+1) isn't settled: at a charge of +2, its electron might trap itself in so polar a crystal, and no distortion that would trap it was calculated. At the level (0/−1) the hole is localised on a single O (one with 1 Al and 2 Hf neighbours). Its energy is taken from the orbital that it empties, in the distorted cell with that orbital filled, since r²SCAN would spread it out, and moves with the valence-band top from r²SCAN to HSE06.", "At a charge of −1, it has 4 O at 1.79 Å, where Ge had 4 O at 1.77 Å. At a charge of +3, it has 5 O at 1.73 to 2.01 Å, where Ge had 4 O at 1.77 Å (of which 1 O is now 2.18 Å away), and lies 0.8 Å off the site, and one O atom has moved 1.7 Å off its site, and two O have formed a bond of 1.45 Å. At a charge of 0 the defect has the localised hole. 73% of its orbital is on one O. The O's bond to Al, of 1.79 Å, lengthens by 0.09 Å, and its 2 bonds to Hf, of 2.07 to 2.21 Å, lengthen by between 0.13 and 0.16 Å.", "At a charge of 0 the defect can capture an electron from the conduction-band bottom, which frees 5.07 eV. The atoms then move, by 2.6 amu^½ Å in mass-weighted distance, and give 1.22 eV to phonons, so the emission peaks at 3.85 eV. Of that relaxation, 0.33 eV is the correction for the cell's size, mostly for the ions' polarisation beyond it. The motion and its forces are only those within the cell. By the forces that set off that motion, the phonons' mean energy is 55 meV, and so the Huang–Rhys factor is 22. That makes the band 0.61 eV wide at half its height in the cold, and 0.69 eV at 300 K. The two states' parabolas cross 3.0 eV up, which is the classical barrier to capture without light. Any error in HSE06's gap passes into these energies. Stiff modes rule the phonons' mean energy, so the Huang–Rhys factor is a lower bound. The electron is taken from its band's edge, though by this method it first traps itself in this crystal, by 0.56 eV, which would lower the zero-phonon line by as much. In our tests in GaN, this method's emission peaks were 0.15 to 0.9 eV too low.", "These further numbers aren't settled. States at a charge of +2 and +1 aren't counted, since this method can't put a further, loosely held hole on the same footing as the trapped first one. If they are counted, then by r²SCAN's own states, at +3, +2, +1, 0 and −1, without the trapped one, (+3/+2) lies 0.20 eV inside the valence band, (+2/+1) lies 0.38 eV above the valence-band top and (+1/−1) lies 0.87 eV above the valence-band top.", "There is only a bound on the energy at a charge of +2 and +1, so the levels on either side aren't settled. By this method a hole also traps itself in the perfect crystal, by 0.50 eV, so no more than the rest of its depth binds it to the defect.", "These numbers aren't settled, and are only for information. The charges that came out stable are +3, 0 and −1. With the Fermi level at the valence-band top, the formation energy came out at 7.05 eV or less at a charge of +2 and 13.09 eV or less at +1. A bound isn't a run's energy, but that of the next charge with a weakly bound carrier added. Counted from the valence-band top, the runs put the level (+3/0) at 0.26 eV.", "O₂ is taken as no richer than at 1000 K and 1 bar, and all else is at 0 K. With the Fermi level less than 3.20 eV below the conduction-band bottom its energy is below zero, so it would form until it had pushed the Fermi level back."]}, "run_times": {"this_property": ["Our DFT code, r²SCAN single point, 8 runs: from 5 s (12 atoms, 75 k-points) to 4.3 min (96 atoms, 1 k-point, spin-polarised, charged cell) on 4 vCPUs (Intel Xeon), summing to 17 min.", "Our DFT code, HSE06 single point with band energies (12 atoms, 4×4×4 k-mesh, bands at 2 k-points): 31 s on 16 vCPUs (AMD EPYC).", "Our DFT code, r²SCAN single point with band energies (12 atoms, 147 k-points, bands at 4 k-points): 5 s on 4 vCPUs (Intel Xeon 6975P-C).", "Our DFT code, r²SCAN DFPT Γ-point phonons, permittivity and Born charges with their ground state (12 atoms, 75 k-points, further k-points of its own for the field's response): 48 s on 4 vCPUs (Intel Xeon 6975P-C).", "pydefect, finite-size charge corrections, 34 runs: 1 to 5 s each on 4 vCPUs, summing to 1.8 min.", "Our DFT code, r²SCAN single point with band energies (12 atoms, 147 k-points, bands at 18 k-points): 19 s on 4 vCPUs (Intel Xeon).", "Its runs, timed or not, include those on the perfect crystal, and any on an element, but not those behind its hull of competing phases."]}}